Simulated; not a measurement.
{"formula": "Zr6TiGa2", "space_group": "P-62m", "property": "orbital make-up of the electronic states", "method": {"name": "r²SCAN, with Löwdin's projections of the states", "program": "our DFT code", "known_error": "In our tests on 61 crystals, our DFT code and VASP agreed within 0.05 eV on a centre and 1 point on a share nine times in ten, but another choice of orbitals often changes a share by 10 to 60% of itself, and typically moves a centre by 0.1 eV, or by 0.3 for an early metal's d and 0.7 for a metal's p."}, "notes": ["Our DFT code projects the states on free atoms' orbitals, made orthogonal by Löwdin's method, and our own script averages over energy, so counts and shares are approximate.", "A shell's centre is the mean energy of the middle 80% of its filled states, over all its element's atoms, and its marks are the means around their 10% and 90% points. Its count includes its share of the bonds, so a formally empty shell has one too.", "Energies are from the Fermi level, and states are counted down to −17 eV. A shell may have gaps between its marks, so its centre is a mean and needn't be a level. Weight in a distant band can pull a mark far out, and the centre too.", "Densities of states are of both spins, and are converged to about 5%, except beside narrow peaks and in dips. Those at the Fermi level are averaged over about 0.1 eV, so beside a steep edge they take in its tail.", "The rest of the states lies in shells that aren't named, such as most elements' outer s, or in no orbital, as between the atoms. Most metals' empty p shells aren't projected on, so their neighbours' counts and shares take in part of that weight."], "structure": {"cell": {"a": 7.344, "c": 4.059}, "sites": [["Zr", "3f", 0.4175, 0, 0], ["Zr", "3g", 0.7507, 0, 0.5], ["Ti", "1a", 0, 0, 0], ["Ga", "2d", "1/3", "2/3", 0.5]], "relaxed_in": "r²SCAN", "starting_structure": "a calculated one from the Alexandria database"}, "values": {"filled_shells": {"Zr 4d": {"electrons_per_atom": 3.0, "centre_eV": -1.29, "lower_mark_eV": -3.3, "upper_mark_eV": -0.3}, "Ti 3d": {"electrons_per_atom": 3.0, "centre_eV": -1.06, "lower_mark_eV": -2.2, "upper_mark_eV": -0.3}, "Ga 4s": {"electrons_per_atom": 1.2, "centre_eV": -6.38, "lower_mark_eV": -7.2, "upper_mark_eV": -3.9}, "Ga 4p": {"electrons_per_atom": 2.5, "centre_eV": -1.82, "lower_mark_eV": -3.5, "upper_mark_eV": -0.4}}, "states_at_the_fermi_level_per_eV_per_atom": 0.78, "mean_states_per_eV_per_atom_in_ranges_from_the_fermi_level": {"−1.5 to 0 eV": 1.31, "−0.3 to 0 eV": 1.17, "0 to 0.3 eV": 0.86, "0 to 1.5 eV": 0.81}, "shares_at_the_fermi_level_percent": {"Zr 4d": 72, "Ga 4p": 9, "Ti 3d": 6, "Ga 4s": 1, "the rest": 12}, "states_at_the_fermi_level_per_eV_per_atom_of_its_element": {"Zr 4d": 0.84, "Ti 3d": 0.44, "Ga 4s": 0.017, "Ga 4p": 0.31}}, "ground_state": {"method": "r²SCAN", "program": "our DFT code", "energy_above_hull_meV_per_atom": 90, "magnetic_order": "none"}, "notes_on_the_results": {"notes": ["Within 1.5 eV of the Fermi level the density of states, per eV and atom and averaged over about 0.1 eV, is highest (1.82) at −1.25 eV. It stays above half of that from −1.43 to −0.93 eV. Within 1.5 eV of the Fermi level it is lowest (0.28) at +0.60 eV."]}, "run_times": {"this_property": ["Our DFT code, r²SCAN single point with density of states (9 atoms, 324 k-points, 1,936-point k-mesh for the density of states): 22 s on 16 vCPUs (AMD EPYC)."]}}